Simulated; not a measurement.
{"formula": "Mg4AgGa", "space_group": "C2/m", "property": "electric field gradients and quadrupole couplings", "method": {"name": "r²SCAN", "program": "dft", "known_error": "In our tests on 74 crystals, 83 quadrupole couplings of various elements lay typically 10% from the measured ones, and within 25% four times in five, though small ones can be far off."}, "notes": ["The gradients are for atoms at rest. Vzz is the tensor's principal value of largest size. A coupling is the size of eQVzz/h, for the isotope's tabulated quadrupole moment Q (Stone, IAEA, INDC(NDS)-0833, 2021). A site's number counts its element's sites in the structure's order."], "caution": "Some of these results are doubtful; see the notes after them.", "values": {"sites": {"Mg1": {"Vzz_1e21_V_per_m2": 0.3, "asymmetry": 0.75, "isotope": "25Mg", "quadrupole_coupling_size_MHz": 1.45, "highest_NQR_line_MHz": 0.401}, "Mg2": {"Vzz_1e21_V_per_m2": 0.32, "asymmetry": 0.86, "isotope": "25Mg", "quadrupole_coupling_size_MHz": 1.54, "highest_NQR_line_MHz": 0.416}, "Ag": {"Vzz_1e21_V_per_m2": -2.76, "asymmetry": 0.51}, "Ga": {"Vzz_1e21_V_per_m2": 0.88, "asymmetry": 0.5, "Vzz_axis": "along b", "isotope": "69Ga", "quadrupole_coupling_size_MHz": 3.63, "highest_NQR_line_MHz": 1.89}}}, "structure": {"cell": {"a": 11.788, "b": 3.24, "c": 6.461, "beta": 105.86}, "sites": [["Mg", "4i", 0.3477, 0, 0.6754], ["Mg", "4i", 0.3488, 0, 0.1732], ["Ag", "2a", 0, 0, 0], ["Ga", "2c", 0, 0, 0.5]], "relaxed_in": "r²SCAN", "starting_structure": "a calculated one from the Alexandria database"}, "ground_state": {"method": "r²SCAN", "program": "dft", "energy_above_hull_meV_per_atom": 50, "magnetic_order": "none"}, "notes_on_the_results": {"notes": ["At Ga, a coarser mesh of k-points changes the gradient by 20%.", "By Löwdin's projections, Ga's p orbital along the axis of Vzz holds 0.94 electrons, and the two across it 1.22 each on average. These counts move charge from anions to cations, so they compare only between sites with like neighbours, and to about 0.03 electron. In our tests such counts followed large changes of a gradient, but not always those of about 10%.", "At Mg1, Mg2 and Ag, a coarser mesh of k-points may change the gradient by up to a quarter, or by 0.04 × 10²¹ V/m² where it is small.", "Where the asymmetry is near 1, Vzz's sign and axis say little."]}, "run_times": {"this_property": ["r²SCAN single point with electric field gradients, 2 runs (6 atoms): 12 s (1,600 k-points) and 17 s (3,600 k-points) on 16 vCPUs (AMD EPYC).", "r²SCAN single point (6 atoms, 864 k-points): 34 s on 4 vCPUs (AMD EPYC).", "Together these used 10 vCPU-minutes."]}}